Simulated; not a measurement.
{"formula": "ZnO", "space_group": "P6_3mc", "property": "the optical frequencies, with the atoms that move in each", "method": {"name": "lattice dynamics at Γ, starting from the crystal as relaxed in r²SCAN", "program": "our DFT code", "run_in": "r²SCAN", "as_run": ["Our DFT code calculated the vibrations at Γ by perturbation theory in r²SCAN, for the relaxed crystal."], "in_general": "The harmonic frequencies at the zone centre of the primitive cell are calculated in the ground state's own method and magnetic order, for a metal or an insulator. They leave out the longitudinal shift, anharmonicity and the rest of the zone, so they can't show that a crystal is stable. Against 15 or more crystals' measurements, r²SCAN's and HSE06's highest frequency was typically 2 or 3% off, more if soft. Our DFT code gives the force constants, or VASP the forces on displaced atoms, from which our own scripts take them. The scripts impose the crystal's symmetry and the acoustic sum rule, and find the modes."}, "notes": ["Our DFT code calculated the vibrations at Γ by perturbation theory in r²SCAN, for the relaxed crystal."], "structure": {"cell": {"a": 3.236, "c": 5.21}, "sites": [["Zn", "2b", "1/3", "2/3", 0], ["O", "2b", "1/3", "2/3", 0.3798]], "relaxed_in": "r²SCAN", "starting_structure": "a measured one from the Crystallography Open Database"}, "values": {"lowest_optical_vibration_at_Γ_in_cm⁻¹": 92, "highest_vibration_at_Γ_without_the_longitudinal_shift_in_cm⁻¹": 543}, "notes_on_the_results": {"notes": ["Optical vibrations at Γ in cm⁻¹, each with the element that has the largest share of its kinetic energy: 92 (×2, 86% Zn), 259 (99% Zn), 375 (80% O), 398 (×2, 80% O), 430 (×2, 86% O), 543 (99% O). In a polar crystal these are the transverse frequencies.", "Each element's frequency in cm⁻¹, if one of its atoms moved in every primitive cell, all in step, with the other atoms held, as a root mean square over sites and directions: Zn 195 and O 404. That leaves out the forces between an atom and its own copies, the nearest 3.2 Å away, so an atom that moved alone could be far faster. The root mean square of all the frequencies at Γ, with the three acoustic ones as zero, is 317 cm⁻¹."]}, "run_times": {"this_calculation": ["Our DFT code, r²SCAN DFPT Γ-point phonons with their ground state (4 atoms, 600 k-points): 55 s on 4 vCPUs (Intel Xeon)."]}}